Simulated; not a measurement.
{"formula": "LaAm5N6", "space_group": "C2/m", "property": "plasma frequency and Fermi velocity", "method": {"name": "r²SCAN", "program": "The DFT code and BoltzTraP2 26.3.1", "known_error": "In our tests on 28 metals, its plasma frequencies missed the measured ones by 13% in the median and were mostly too high, most of all in the magnets Fe and FeSn, at 1.7 and 2.6 times the measured."}, "notes": ["BoltzTraP2 interpolated the bands from 2114 irreducible k-points. The sums over the Fermi surface are at 300 K, without spin–orbit coupling. The plasma frequency is Drude's, unscreened. All electrons are taken to have one mean free path λ, which isn't calculated. Correlations that make electrons heavier are left out.", "In reality an actinide's 5f bands are much changed by spin–orbit coupling and by correlation, which are left out, so these figures are only a rough guide wherever those bands reach the Fermi level.", "These are the figures of the magnetic order that is given, and can change much with that order.", "The remaining notes are on the crystal's structure and ground state.", "Nearly all the compounds of Am from which the hull is built are copies of like elements' compounds, so a missing competing phase is likelier than usual.", "A partly filled 5f shell has several states in r²SCAN, and a calculation can end in one that is up to 0.1 eV per atom above the lowest, with another gap and another ranking of the magnetic orders. In our tests, r²SCAN's volumes for metals with moments on americium ran from 4 to 15% too large. In our tests against measurement, r²SCAN bound trivalent americium too weakly, by about 0.8 eV for each Am atom, and tetravalent by 0.4. So it can make americium divalent where it really isn't.", "The ground state's moments on americium are the spins alone, without the orbital moments that spin–orbit coupling brings. In trivalent americium, the usual kind, the orbital moment cancels the spin, so americium may really have no moment.", "DFT can miss strong correlation in the 5f bands of americium, so the real states at the Fermi level may be quite different.", "r²SCAN can give a metal moments that are too large, or that the real one lacks, and can choose the wrong order."], "caution": "The crystal's structure or ground state is in some doubt; see the notes after the results.", "structure": {"cell": {"a": 6.182, "b": 10.71, "c": 6.179, "beta": 109.48}, "sites": [["La", "2a", 0, 0, 0], ["Am", "2d", 0, 0.5, 0.5], ["Am", "4g", 0, 0.3334, 0], ["Am", "4h", 0, 0.1684, 0.5], ["N", "4i", 0.2611, 0, 0.739], ["N", "8j", 0.2402, 0.325, 0.7455]], "relaxed_in": "r²SCAN", "starting_structure": "a guess, made by putting other elements into another crystal's structure, with its cell estimated from like compounds, by learned potentials and a fit to DFT's volumes"}, "values": {"plasma_frequency_eV": 1.54, "rms_fermi_velocity_1e5_m_per_s": 1.35, "resistivity_times_mean_free_path_1e-16_ohm_m2": 30.3, "lowest_plasma_frequency_eV": 1.47, "highest_plasma_frequency_eV": 1.64, "resistivity_times_mean_free_path_along_best_axis_1e-16_ohm_m2": 27.3, "resistivity_times_mean_free_path_along_worst_axis_1e-16_ohm_m2": 33.2, "spin_polarisation_of_current_percent": 100}, "ground_state": {"method": "r²SCAN", "program": "dft", "energy_above_hull_meV_per_atom": 15, "magnetic_order": "ferromagnetic"}, "notes_on_the_results": {"notes": ["The plasma frequency is 1.64 eV at 6° from [10−1], 1.51 along b and 1.47 at 6° from [101], with a root mean square of 1.54.", "The resistivity times λ is 27.3 × 10⁻¹⁶ Ω m² at 8° from [10−1], 31.1 along b and 33.2 at 8° from [101], with a harmonic mean of 30.3.", "The mean plasma frequency is 1.54 eV for the majority spin and 0.00 eV for the minority spin, which add in squares. In these sums the two spins have 0.81 and 0.00 states per eV and atom. With one relaxation time, the current's spin polarisation is 100%, in favour of the majority spin.", "The remaining notes are on the crystal's structure and ground state.", "Spin–orbit coupling takes the ground state's density of states at the Fermi level from 0.79 to 1.07 per eV per atom. So large a change may come from a sharp peak, and is then unreliable."]}, "run_times": {"this_property": ["r²SCAN single point with band energies, 14 runs (12 atoms, 8×8×8 k-mesh, spin-polarised): from 83 s to 4.6 min (both of those: bands at 352 k-points) on 16 vCPUs, summing to 46 min.", "BoltzTraP2, band interpolation and Boltzmann transport, 4 runs (12 atoms, 19 bands): from 9 s (129 irreducible k-points) to 29 s (2,114 irreducible k-points) on 4 vCPUs (AMD EPYC), summing to 64 s.", "Together these used 12 vCPU-hours."]}}